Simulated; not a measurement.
{"formula": "CsBiUO6", "space_group": "Imma", "property": "relaxed structure and formation energy", "method": {"name": "r²SCAN", "program": "dft", "known_error": "On compounds of Pa to Cm in our tests, with or without rVV10, it missed over 50 measured formation enthalpies by 0.07 to 0.08 eV per atom and 147 volumes by 2.2% on average. Its competing phases and elements may have used any of our builds. Put on one zero, their energies agreed within 0.13 meV per atom in nine of ten, but about one magnetic run in fifty ended in another state."}, "notes": ["A learned potential took the relaxation's first steps, and DFT finished it. No distortion of lower symmetry was looked for, except any that an order of spins or orbitals brings, so the crystal may be unstable against one.", "The values with spin–orbit coupling rest on a further run, with no atom moved. All the others leave it out. With Pa to Cm we haven't tested the coupling's effect on the formation energy against measurement, and it can differ much between functionals and between programs.", "The hull is built from a list of measured and predicted phases of these elements, in the same method. Most of those were relaxed by a learned potential and then loosely by DFT, which in a few left the potential's cell as it was.", "In our tests the cohesive energies of Th to Cm missed by up to 1 eV per atom.", "Without spin–orbit coupling, which lowers free atoms of Tl, Pb, Bi and Po, the cohesive energy is too high.", "A label such as O1 counts that element's sites, in the structure's order.", "Our list of phases has no other structure of this formula, so none was compared.", "Uranium has no stable isotope, so this crystal is radioactive.", "Where empty 5f levels set the gap, that in r²SCAN can be far narrower than a hybrid functional's, and we haven't tested it against measurement.", "With spin–orbit coupling a gap in r²SCAN is usually too narrow, so it needn't be nearer the real one than the gap without."], "structure": {"cell": {"a": 7.607, "b": 7.987, "c": 11.097}, "sites": [["Cs", "4e", 0, 0.25, 0.615], ["Bi", "4c", 0.25, 0.25, 0.25], ["U", "4a", 0, 0, 0], ["O", "4e", 0, 0.25, 0.3267], ["O", "4e", 0, 0.25, 0.9398], ["O", "16j", 0.1894, 0.0612, 0.1235]], "relaxed_in": "r²SCAN", "before_relaxation": {"source": "a calculated one from the Alexandria database", "space_group": "Imma", "cell": {"a": 7.742, "b": 8.066, "c": 11.253}, "sites": [["Cs", "4e", 0, 0.25, 0.6155], ["Bi", "4c", 0.25, 0.25, 0.25], ["U", "4a", 0, 0, 0], ["O", "4e", 0, 0.25, 0.3302], ["O", "4e", 0, 0.25, 0.9431], ["O", "16j", 0.1871, 0.0589, 0.1227]]}}, "values": {"formation_energy_eV_per_atom": -2.207, "energy_above_hull_meV_per_atom": 18, "cohesive_energy_eV_per_atom": 5.04, "band_gap_eV": 1.41, "gap_is_direct": true, "least_direct_gap_eV": 1.41, "density_g_per_cm3": 6.66, "volume_Å3_per_atom": 18.73, "magnetic_order": "none", "formation_energy_with_spin_orbit_eV_per_atom": -2.184, "band_gap_with_spin_orbit_eV": 1.28, "least_direct_gap_with_spin_orbit_eV": 1.28, "dimensions_of_bonding": 3, "is_polar": false, "nearest_neighbours_Å": {"U–O": 2.05, "Bi–O": 2.08, "Cs–O": 3.2}, "neighbours": {"Cs": "12 O at 3.20 to 3.86 Å [6 more O at 4.05 to 4.08 Å]", "Bi": "6 O (2 at 2.08 and 4 at 2.11 Å) [BiO₆ octahedron, angles 86 to 94°]", "U": "6 O (4 at 2.05 and 2 at 2.11 Å) [UO₆ octahedron]", "O1": "2 Bi at 2.08 Å (132° apart) and 1 Cs at 3.20 Å", "O2": "2 U at 2.11 Å (143° apart) and 3 Cs (1 at 3.60 and 2 at 3.85 Å)", "O3": "1 U at 2.05 Å, 1 Bi at 2.11 Å and 1 Cs at 3.43 Å"}, "shortest_distances_of_other_pairs_Å": {"Bi–Bi": 3.8, "Bi–U": 3.91, "U–U": 3.99}, "lowest_mixture_of_other_formulas": [{"formula": "Cs2U2O7", "space_group": "Imma", "share_of_atoms": 0.611, "formation_energy_eV_per_atom": -3.038, "structure_is_by_analogy": true}, {"formula": "BiO2", "space_group": "C2/c", "share_of_atoms": 0.333, "formation_energy_eV_per_atom": -1.1, "structure_is_from": "the Materials Project"}, {"formula": "O2", "space_group": "C2/m", "share_of_atoms": 0.056, "formation_energy_eV_per_atom": -0.028, "structure_is_from": "the Materials Project"}], "energy_above_that_mixture_meV_per_atom": 18}, "notes_on_the_results": {"notes": ["Through its 6 O, Bi shares corners with 2 Bi (Bi–O–Bi 132°) and 4 U. Through its 6 O, U shares corners with 4 Bi and 2 U (U–O–U 143°). That count leaves out Cs.", "The formation energy is relative to bcc Cs, rhombohedral Bi, α-U and O₂ molecules.", "No moments survive from a start with parallel spins.", "The band gap is direct, at the zone-boundary point k = (0, 0, 1). Here k is in the reciprocal axes of the conventional cell."]}, "run_times": {"relaxation_and_ground_state": ["The learned potential PET-OMat, first guess at the structure, which DFT may not use (18 atoms): 12 s on 4 vCPUs (AMD EPYC).", "r²SCAN single point, 3 runs (18 atoms): from 10 s (3×3×3 k-mesh) to 31 s (5×5×5 k-mesh) on 4 vCPUs, summing to 54 s.", "r²SCAN relaxation (18 atoms, 3×3×3 k-mesh, 6 steps): 83 s on 4 vCPUs (Intel Xeon).", "r²SCAN single point with band energies (18 atoms, 3×3×3 k-mesh, bands at 55 k-points): 10 s on 16 vCPUs (Intel Xeon).", "r²SCAN single point with band energies (18 atoms, 3×3×3 k-mesh, bands at 4 k-points): 13 s on 4 vCPUs (Intel Xeon).", "r²SCAN+SOC single point with band energies, 2 runs (18 atoms, 3×3×3 k-mesh): 13 s (bands at 10 k-points) and 22 s (with a search for the band edges over many further k-points) on 16 vCPUs (Intel Xeon).", "Together these used 23 vCPU-minutes."]}}